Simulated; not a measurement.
{"formula": "Cs3GaSn4", "space_group": "Pmmn", "property": "electric field gradients and quadrupole couplings", "method": {"name": "r²SCAN", "program": "dft", "known_error": "In our tests on 74 crystals, 83 quadrupole couplings of various elements lay typically 10% from the measured ones, and within 25% four times in five, though small ones can be far off."}, "notes": ["The gradients are for atoms at rest. Vzz is the tensor's principal value of largest size. A coupling is the size of eQVzz/h, for the isotope's tabulated quadrupole moment Q (Stone, IAEA, INDC(NDS)-0833, 2021). A site's number counts its element's sites in the structure's order.", "Spin–orbit coupling is left out, which can move the gradients at and beside Sn. In our tests it moved some heavy elements' by next to nothing, and Bi's in Bi₂Se₃ by over half."], "caution": "Some of these results are doubtful; see the notes after them.", "structure": {"origin_choice": 2, "cell": {"a": 7.674, "b": 14.317, "c": 6.22}, "sites": [["Cs", "2a", 0.25, 0.25, 0.0595], ["Cs", "4e", 0.25, 0.015, 0.6632], ["Ga", "2b", 0.25, 0.75, 0.8259], ["Sn", "4e", 0.25, 0.6239, 0.1573], ["Sn", "4f", 0.5511, 0.25, 0.5511]], "relaxed_in": "r²SCAN", "starting_structure": "a calculated one from the Alexandria database"}, "values": {"sites": {"Cs1": {"Vzz_1e21_V_per_m2": 10.9, "asymmetry": 0.48, "isotope": "133Cs", "quadrupole_coupling_size_MHz": 0.907, "highest_NQR_line_MHz": 0.19}, "Cs2": {"Vzz_1e21_V_per_m2": -4.35, "asymmetry": 0.16, "isotope": "133Cs", "quadrupole_coupling_size_MHz": 0.361, "highest_NQR_line_MHz": 0.077}, "Ga": {"Vzz_1e21_V_per_m2": 6.62, "asymmetry": 0.32, "Vzz_axis": "along a", "isotope": "69Ga", "quadrupole_coupling_size_MHz": 27.4, "highest_NQR_line_MHz": 13.9}, "Sn1": {"Vzz_1e21_V_per_m2": -7.01, "asymmetry": 0.57}, "Sn2": {"Vzz_1e21_V_per_m2": 5.39, "asymmetry": 0.38}}}, "ground_state": {"method": "r²SCAN", "program": "dft", "energy_above_hull_meV_per_atom": 30, "magnetic_order": "none"}, "notes_on_the_results": {"notes": ["At Ga, a coarser mesh of k-points changes the gradient by 7%.", "By Löwdin's projections, Ga's p orbital along the axis of Vzz holds 0.66 electrons, and the two across it 0.75 each on average. These counts move charge from anions to cations, so they compare only between sites with like neighbours, and to about 0.03 electron. In our tests an imbalance of under 0.2 electron followed the gradient poorly.", "At Cs1, Cs2, Sn1 and Sn2, a coarser mesh of k-points may change the gradient by up to a quarter, or by 0.04 × 10²¹ V/m² where it is small."]}, "run_times": {"this_property": ["r²SCAN single point with electric field gradients, 2 runs (16 atoms): 17 s (280 k-points) and 23 s (144 k-points) on 16 vCPUs.", "r²SCAN single point (16 atoms, 140 k-points): 14 s on 16 vCPUs (AMD EPYC).", "Together these used 14 vCPU-minutes."]}}